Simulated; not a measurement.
{"formula": "CH3NH3AsO2·H2O", "space_group": "P2_1", "property": "relaxed structure and formation energy", "method": {"name": "r²SCAN+rVV10", "program": "dft", "known_error": "On molecular and organic crystals with hydrogen in our tests, none with a Hubbard U, it put 14 formation energies 0.1 eV per atom below their measured enthalpies, and made volumes 5% too small, on average. Its competing phases and elements may have used any of our builds. Put on one zero, their energies agreed within 0.13 meV per atom in nine of ten, but about one magnetic run in fifty ended in another state."}, "notes": ["The hull is built from a list of measured and predicted phases of these elements, in the same method. Most of those were relaxed by a learned potential and then loosely by DFT, which in a few left the potential's cell as it was.", "The formation energy leaves out zero-point energy, which matters with so much hydrogen, and in our tests those of compounds rich in N–H bonds lay 0.06 to 0.19 eV per atom below their measured enthalpies.", "An organic compound can lie far above the hull and still keep, since its bonds change only over high barriers.", "A label such as H1 counts that element's sites, in the structure's order.", "Our list of phases has no other structure of this formula, so none was compared.", "The gap in r²SCAN+rVV10 is typically 20 to 30% too narrow, by our tests."], "structure": {"cell": {"a": 5.411, "b": 4.652, "c": 10.226, "beta": 94.47}, "sites": [["C", "2a", 0.0411, 0, 0.1603], ["H", "2a", 0.1102, 1.0002, 0.3623], ["H", "2a", 0.1212, 0.4986, 0.9097], ["H", "2a", 0.149, 0.1939, 0.1462], ["H", "2a", 0.1491, 0.6806, 0.6899], ["H", "2a", 0.1453, 0.3096, 0.6904], ["H", "2a", 0.1549, 0.8116, 0.145], ["H", "2a", 0.4206, 0.0025, 0.85], ["H", "2a", 0.4989, 0.8283, 0.9804], ["As", "2a", 0.4371, 0.4883, 0.395], ["O", "2a", 0.3004, 0.9944, 0.6877], ["O", "2a", 0.4349, 0.1094, 0.4431], ["O", "2a", 0.4859, 0.5156, 0.0635], ["N", "2a", 0.0415, 0.4964, 0.7048]], "relaxed_in": "r²SCAN+rVV10", "before_relaxation": {"source": "a measured one from the Crystallography Open Database", "space_group": "P2_1", "cell": {"a": 5.479, "b": 4.651, "c": 10.469, "beta": 94.94}, "sites": [["C", "2a", 0.037, 0, 0.1662], ["H", "2a", 0.0881, 0.9706, 0.356], ["H", "2a", 0.1033, 0.4593, 0.8956], ["H", "2a", 0.1046, 0.1892, 0.148], ["H", "2a", 0.1157, 0.6694, 0.6856], ["H", "2a", 0.1536, 0.3534, 0.6943], ["H", "2a", 0.163, 0.8526, 0.1592], ["H", "2a", 0.4155, 0.0017, 0.865], ["H", "2a", 0.4886, 0.8795, 0.9811], ["As", "2a", 0.4405, 0.4943, 0.3974], ["O", "2a", 0.3036, 0.9919, 0.6841], ["O", "2a", 0.4308, 0.1195, 0.447], ["O", "2a", 0.4927, 0.5272, 0.0656], ["N", "2a", 0.0439, 0.4982, 0.7016]]}}, "values": {"formation_energy_eV_per_atom": -0.706, "energy_above_hull_meV_per_atom": 66, "cohesive_energy_eV_per_atom": 3.76, "band_gap_eV": 4.23, "gap_is_direct": false, "least_direct_gap_eV": 4.42, "density_g_per_cm3": 2.03, "volume_Å3_per_atom": 9.16, "magnetic_order": "none", "dimensions_of_bonding": 1, "is_polar": true, "nearest_neighbours_Å": {"H–O": 0.99, "H–N": 1.03, "C–H": 1.09, "As–O": 1.71}, "neighbours": {"C": "3 H at 1.09 Å and 1 N at 1.48 Å", "H1": "1 N at 1.03 Å, facing 1 O at 1.95 Å (N–H···O 159°)", "H2, H3 and H6": "1 C at 1.09 Å", "H4 and H5": "1 N at 1.05 Å, facing 1 O at 1.67 to 1.69 Å (N–H···O 171 to 172°)", "H7 and H8": "1 O at 0.99 Å, facing 1 O at 1.69 to 1.74 Å (O–H···O 171 to 176°)", "As": "3 O (1 at 1.71 and 2 at 1.83 Å) [AsO₃ trigonal pyramid]", "O1": "3 H (1 at 1.67, 1 at 1.69 and 1 at 1.74 Å) (bonded to other atoms) and 1 As at 1.71 Å", "O2": "2 As at 1.83 Å (122° apart)", "O3": "2 H at 0.99 Å (107° apart)", "N": "3 H (1 at 1.03 and 2 at 1.05 Å) and 1 C at 1.48 Å"}, "lowest_mixture_of_other_formulas": [{"formula": "H2O", "space_group": "R-3", "share_of_atoms": 0.321, "formation_energy_eV_per_atom": -1.067, "structure_is_from": "the Materials Project"}, {"formula": "(NH4)2CO3·H2O", "space_group": "Pnma", "share_of_atoms": 0.304, "formation_energy_eV_per_atom": -0.855, "structure_is_from": "OQMD"}, {"formula": "NH3·H2O", "space_group": "Pbca", "share_of_atoms": 0.25, "formation_energy_eV_per_atom": -0.675}, {"formula": "As", "share_of_atoms": 0.071}, {"formula": "C", "share_of_atoms": 0.054}], "energy_above_that_mixture_meV_per_atom": 66}, "measured": ["Measured at 100 K: a = 5.479 Å, b = 4.651 Å, c = 10.469 Å and β = 94.94° (Guńka et al., CrystEngComm, 2011; COD 7215357). The relaxed volume is 3.5% smaller. In the measured cell, the relaxed fractional coordinates put every atom but H within 0.08 Å of its measured place, and every H within 0.27 Å. A measured place of H is often rough, above all where it was found with X-rays, which hardly see H and put it too near the atom that it is bonded to.", "Measured: volume 9.49 Å³/atom (100 K, diffraction)."], "notes_on_the_results": {"notes": ["DFT reaches this structure both by itself and after a learned potential has taken the relaxation's first steps. No distortion of lower symmetry was looked for, except any that an order of spins or orbitals brings, so the crystal may be unstable against one.", "Through its 3 O, As shares corners with 2 As (As–O–As 122°). That count leaves out C and N.", "The strongest bonds, judged by their lengths, form chains and separate CH₃NH₃ and H₂O groups, and the shortest contact between those is H–O at 1.67 Å. Between atoms other than H it is O–O at 2.67 Å.", "The formation energy is relative to graphite, H₂ molecules, grey As, O₂ molecules and N₂ molecules.", "The relaxed crystal is itself among the listed phases, and the Materials Project or the COD lists a sample in its space group.", "No moments survive from a start with parallel spins.", "The band gap is indirect, from the zone-boundary point k = (0.5, 0, 0) to a point near k = (0.16, 0, 0.21). The least direct gap lies at a point near k = (0.37, 0, 0.12). Here k is in the reciprocal axes of the conventional cell."]}, "run_times": {"relaxation_and_ground_state": ["The learned potential PET-MAD, first guess at the structure, which DFT may not use (28 atoms): 16 s on 4 vCPUs (AMD EPYC).", "r²SCAN+rVV10 single point, 2 runs (28 atoms, 40 k-points, spin-polarised): 9 to 12 s each on 16 vCPUs (AMD EPYC).", "r²SCAN+rVV10 relaxation, 4 runs (28 atoms): from 9 s (24 k-points, 5 steps) to 19 s (40 k-points, 11 steps) on 16 vCPUs (AMD EPYC), summing to 54 s.", "r²SCAN+rVV10 single point with band energies, 3 runs (28 atoms, 40 k-points): from 9 s (bands at 22 k-points) to 16 s (bands at 85 k-points) on 16 vCPUs (AMD EPYC), summing to 35 s.", "Together these used 30 vCPU-minutes."]}}